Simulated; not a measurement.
{"material": "amorphous Ga₀.₉Si₀.₁O₁.₅₅ on monolayer MoS₂", "family": "amorphous insulators on monolayer channels", "design": {"channel": "MoS2", "host": "Ga", "guest": "Si", "share": 0.1, "nitrogen": 0}, "what": "one cell of amorphous Ga₀.₉Si₀.₁O₁.₅₅", "formula": "Ga44O76Si5", "method": "Quenched from the melt with the learned potential PET-MAD, which also gave the vibrations, and relaxed with its cell in r²SCAN (our DFT code). The gap with vibrations is from one snapshot, so its difference from the gap at rest is noisy. A gap is at Γ. It passes over one filled level for every 20 anions, and up to as many empty ones that are spread over fewer than ten atoms. The optical permittivity is from r²SCAN in VASP.", "check_against_measurements": {"summary": "This method failed its check, against 20 barriers for holes by photoemission on MoS₂ and WS₂ of one or more layers. A change of insulator was 1.31 eV off (root mean square), where 0.5 was allowed and predicting no change gives 1.28. The values were 1.0 eV off, and the worst, one each of TiO₂ and ZnO, 2.5 eV. Three changes of channel on silica were 0.95 eV off, against 0.57. Six conduction edges by internal photoemission were from 0.4 eV too low to 1.4 eV too high. These figures are from before hydrogen was tethered to the anions in the melt. The channel's gap, which the barrier for electrons subtracts, is unchecked, as are the density, the permittivity and the bonds.", "properties": {}}, "caveats": ["By our own rule, a cell is partly crystallised if its cations' strongest Bragg peak is over half a perfect crystal's. Glassy ones have 0.15 to 0.4 of it, and some lie between.", "The hybrid's gaps of these glasses can miss those of real films by about 2 eV either way. Silica's is 9.9 eV against a measured 8.9 (Afanas'ev and Stesmans, 2000)."], "quench_ps": 14.7, "partly_crystallised": false, "density_g_cm3": 4.766, "optical_permittivity_zz": 3.273, "gap_ev": {"r2scan": 2.772, "hse06": 3.919, "dielectric_dependent_pbe0": 5.218, "dielectric_dependent_pbe0_with_vibrations": 5.059}, "cations": {"Ga": {"anions_around": 4.523, "median_bond_angstrom": 1.886}, "Si": {"anions_around": 4.0, "median_bond_angstrom": 1.634}}, "largest_force_left_ev_angstrom": 0.023, "structure_from_learned_potential": {"lattice_angstrom": [[11.617, 0.0, 0.0], [0.0, 11.617, 0.0], [0.0, 0.0, 11.617]], "sites_fractional": [["O", 0.2371, 0.9239, 0.5612], ["O", 0.1678, 0.1775, 0.7165], ["O", 0.0591, 0.0176, 0.4582], ["O", 0.7242, 0.9719, 0.1877], ["Ga", 0.2749, 0.28, 0.6712], ["Si", 0.0988, 0.9371, 0.5601], ["Ga", 0.3989, 0.6504, 0.0342], ["Ga", 0.4193, 0.148, 0.2714], ["O", 0.3139, 0.3949, 0.0336], ["O", 0.1578, 0.5993, 0.6394], ["Ga", 0.3281, 0.8023, 0.8042], ["Ga", 0.3574, 0.0076, 0.6195], ["Si", 0.6366, 0.8578, 0.2023], ["O", 0.7085, 0.4655, 0.0659], ["O", 0.2274, 0.3634, 0.5426], ["O", 0.4967, 0.5601, 0.1357], ["O", 0.1261, 0.3964, 0.2079], ["Ga", 0.5154, 0.2078, 0.5456], ["Ga", 0.2269, 0.429, 0.9063], ["Ga", 0.853, 0.9769, 0.2852], ["O", 0.335, 0.7247, 0.6473], ["Ga", 0.6031, 0.35, 0.8219], ["Ga", 0.7284, 0.4049, 0.3812], ["Ga", 0.2624, 0.4639, 0.1676], ["O", 0.3634, 0.9187, 0.9787], ["Ga", 0.0951, 0.6427, 0.7811], ["Ga", 0.5854, 0.6703, 0.8175], ["Ga", 0.6533, 0.0704, 0.073], ["O", 0.6988, 0.4766, 0.833], ["O", 0.8813, 0.3908, 0.9332], ["O", 0.0998, 0.5188, 0.8774], ["O", 0.5168, 0.11, 0.0025], ["O", 0.0671, 0.7991, 0.532], ["Ga", 0.0156, 0.4268, 0.3244], ["O", 0.5718, 0.8633, 0.324], ["Si", 0.4137, 0.9163, 0.1082], ["O", 0.484, 0.343, 0.4681], ["O", 0.6756, 0.4831, 0.5124], ["Ga", 0.6781, 0.6462, 0.4747], ["Si", 0.7798, 0.4875, 0.9439], ["O", 0.7447, 0.0009, 0.4198], ["O", 0.9175, 0.8657, 0.8723], ["O", 0.1603, 0.7924, 0.8113], ["Ga", 0.6459, 0.6184, 0.086], ["Ga", 0.7571, 0.141, 0.4939], ["Ga", 0.8407, 0.2179, 0.944], ["Ga", 0.4957, 0.5186, 0.2871], ["O", 0.3994, 0.533, 0.5556], ["Ga", 0.8334, 0.2412, 0.2258], ["O", 0.0059, 0.7149, 0.0759], ["O", 0.6431, 0.1393, 0.5954], ["O", 0.0066, 0.3978, 0.6737], ["O", 0.5, 0.9447, 0.5682], ["O", 0.5563, 0.9075, 0.0955], ["O", 0.5203, 0.5542, 0.7334], ["O", 0.3348, 0.1693, 0.9026], ["O", 0.33, 0.6433, 0.8785], ["O", 0.9592, 0.9576, 0.1473], ["Ga", 0.6024, 0.3481, 0.121], ["O", 0.9123, 0.1237, 0.3027], ["Ga", 0.3597, 0.5668, 0.7181], ["Ga", 0.442, 0.6826, 0.5035], ["Ga", 0.3328, 0.3616, 0.4256], ["O", 0.5302, 0.3266, 0.6865], ["O", 0.3865, 0.7845, 0.1525], ["O", 0.5359, 0.3456, 0.9665], ["O", 0.2967, 0.2298, 0.3361], ["Ga", 0.5361, 0.4526, 0.5908], ["O", 0.9008, 0.1717, 0.56], ["O", 0.1252, 0.305, 0.9169], ["O", 0.6978, 0.7762, 0.7657], ["O", 0.6945, 0.7359, 0.1762], ["O", 0.7976, 0.0287, 0.7327], ["O", 0.3089, 0.7127, 0.4139], ["Ga", 0.21, 0.7242, 0.5414], ["O", 0.8662, 0.3969, 0.2796], ["O", 0.5783, 0.0145, 0.795], ["O", 0.0406, 0.9804, 0.686], ["Ga", 0.1616, 0.2419, 0.2528], ["Ga", 0.5807, 0.8644, 0.6847], ["O", 0.4867, 0.7979, 0.7923], ["O", 0.1608, 0.1394, 0.1422], ["Ga", 0.2706, 0.7294, 0.2525], ["O", 0.0609, 0.5255, 0.432], ["O", 0.5828, 0.7366, 0.5662], ["O", 0.3806, 0.0145, 0.1983], ["O", 0.7069, 0.2234, 0.8329], ["O", 0.3356, 0.9669, 0.7697], ["Ga", 0.0075, 0.3679, 0.8248], ["Ga", 0.9098, 0.768, 0.4651], ["O", 0.7961, 0.6251, 0.9696], ["Ga", 0.8512, 0.7988, 0.7342], ["Ga", 0.0302, 0.0805, 0.0842], ["Ga", 0.0647, 0.9162, 0.8393], ["Ga", 0.9961, 0.1549, 0.4361], ["O", 0.2648, 0.6155, 0.1334], ["O", 0.7557, 0.0601, 0.9503], ["O", 0.7416, 0.2494, 0.3801], ["Ga", 0.5844, 0.9769, 0.4308], ["Ga", 0.0162, 0.8153, 0.1931], ["O", 0.3037, 0.4153, 0.7649], ["O", 0.9456, 0.205, 0.8227], ["Ga", 0.921, 0.7207, 0.9506], ["O", 0.5524, 0.6724, 0.9703], ["O", 0.1467, 0.8123, 0.273], ["O", 0.9109, 0.8349, 0.3217], ["O", 0.8495, 0.8412, 0.5874], ["O", 0.3461, 0.4668, 0.3062], ["Ga", 0.099, 0.4629, 0.5704], ["Ga", 0.9314, 0.1071, 0.7016], ["O", 0.6186, 0.4218, 0.2678], ["O", 0.0674, 0.2781, 0.3792], ["O", 0.7024, 0.2201, 0.1305], ["Ga", 0.4329, 0.0315, 0.8849], ["O", 0.507, 0.1126, 0.398], ["O", 0.9188, 0.1993, 0.0821], ["Ga", 0.1771, 0.1621, 0.8718], ["Ga", 0.4152, 0.2509, 0.0134], ["Si", 0.7005, 0.0799, 0.8174], ["O", 0.9395, 0.6688, 0.7905], ["O", 0.4621, 0.2643, 0.1679], ["O", 0.0948, 0.0389, 0.934], ["O", 0.3737, 0.1653, 0.6065], ["O", 0.8247, 0.641, 0.4345], ["O", 0.5418, 0.6301, 0.3836]]}, "structure_after_r2scan": {"lattice_angstrom": [[11.962, -0.029, 0.047], [-0.029, 11.381, -0.306], [0.047, -0.306, 11.33]], "sites_fractional": [["O", 0.225, 0.9178, 0.5644], ["O", 0.1718, 0.1665, 0.7122], ["O", 0.0618, 0.0222, 0.4525], ["O", 0.727, 0.9701, 0.1868], ["Ga", 0.2627, 0.2808, 0.6633], ["Si", 0.0902, 0.9317, 0.5486], ["Ga", 0.4032, 0.6483, 0.0392], ["Ga", 0.4191, 0.1616, 0.2731], ["O", 0.3156, 0.3973, 0.0334], ["O", 0.1554, 0.6052, 0.636], ["Ga", 0.3287, 0.8078, 0.8187], ["Ga", 0.3461, 0.0105, 0.6169], ["Si", 0.6332, 0.8643, 0.2065], ["O", 0.7099, 0.4669, 0.0623], ["O", 0.2191, 0.3736, 0.5395], ["O", 0.4976, 0.5565, 0.1382], ["O", 0.1372, 0.4049, 0.2209], ["Ga", 0.5115, 0.2118, 0.5439], ["Ga", 0.2259, 0.4301, 0.9086], ["Ga", 0.8536, 0.9593, 0.2881], ["O", 0.337, 0.7257, 0.6561], ["Ga", 0.6116, 0.3466, 0.8212], ["Ga", 0.7476, 0.4399, 0.3764], ["Ga", 0.2709, 0.4679, 0.1758], ["O", 0.3647, 0.914, 0.9771], ["Ga", 0.0974, 0.6437, 0.786], ["Ga", 0.5851, 0.6813, 0.8201], ["Ga", 0.6514, 0.0655, 0.0707], ["O", 0.7077, 0.4723, 0.8263], ["O", 0.8842, 0.3927, 0.9341], ["O", 0.1032, 0.5182, 0.8776], ["O", 0.519, 0.1127, 0.0003], ["O", 0.0624, 0.7902, 0.522], ["Ga", 0.0105, 0.4308, 0.3155], ["O", 0.5673, 0.8743, 0.3289], ["Si", 0.4143, 0.9201, 0.1101], ["O", 0.4881, 0.3483, 0.4661], ["O", 0.6802, 0.4956, 0.529], ["Ga", 0.6907, 0.6568, 0.4923], ["Si", 0.7837, 0.4901, 0.9416], ["O", 0.7515, 0.9951, 0.421], ["O", 0.9135, 0.8612, 0.8609], ["O", 0.1601, 0.7957, 0.8133], ["Ga", 0.6411, 0.6157, 0.0892], ["Ga", 0.7576, 0.1506, 0.4831], ["Ga", 0.8428, 0.2179, 0.944], ["Ga", 0.504, 0.5197, 0.2932], ["O", 0.4014, 0.5313, 0.5571], ["Ga", 0.8307, 0.2386, 0.2281], ["O", 0.0215, 0.7143, 0.0613], ["O", 0.6338, 0.1208, 0.5704], ["O", 0.0084, 0.3923, 0.6705], ["O", 0.4817, 0.9421, 0.5654], ["O", 0.554, 0.9162, 0.0997], ["O", 0.5198, 0.5549, 0.74], ["O", 0.3323, 0.1687, 0.9101], ["O", 0.3308, 0.6463, 0.8843], ["O", 0.9608, 0.9478, 0.15], ["Ga", 0.6079, 0.348, 0.1223], ["O", 0.9044, 0.1181, 0.3041], ["Ga", 0.3638, 0.5671, 0.725], ["Ga", 0.4447, 0.6889, 0.5091], ["Ga", 0.3418, 0.3883, 0.441], ["O", 0.5432, 0.3226, 0.6812], ["O", 0.3923, 0.7892, 0.1582], ["O", 0.5396, 0.3477, 0.9653], ["O", 0.3005, 0.2463, 0.3428], ["Ga", 0.5447, 0.4579, 0.594], ["O", 0.8945, 0.1734, 0.5602], ["O", 0.1258, 0.3045, 0.9161], ["O", 0.6974, 0.7819, 0.7746], ["O", 0.6887, 0.7392, 0.1793], ["O", 0.7902, 0.0188, 0.7177], ["O", 0.3127, 0.7178, 0.4205], ["Ga", 0.2137, 0.7354, 0.5508], ["O", 0.8735, 0.398, 0.2577], ["O", 0.5775, 0.0194, 0.786], ["O", 0.0263, 0.9726, 0.6772], ["Ga", 0.1664, 0.2481, 0.2683], ["Ga", 0.5684, 0.8741, 0.6884], ["O", 0.4857, 0.8061, 0.8028], ["O", 0.1498, 0.1388, 0.1554], ["Ga", 0.2781, 0.7377, 0.2595], ["O", 0.0244, 0.5449, 0.4368], ["O", 0.5824, 0.7446, 0.5787], ["O", 0.373, 0.0267, 0.1942], ["O", 0.7129, 0.2187, 0.8335], ["O", 0.3345, 0.97, 0.7701], ["Ga", 0.0094, 0.3661, 0.8258], ["Ga", 0.9254, 0.6982, 0.4387], ["O", 0.7984, 0.6306, 0.9711], ["Ga", 0.8431, 0.768, 0.7277], ["Ga", 0.0258, 0.0774, 0.09], ["Ga", 0.0562, 0.9144, 0.8324], ["Ga", 0.9906, 0.1578, 0.4344], ["O", 0.2696, 0.6188, 0.1361], ["O", 0.752, 0.0484, 0.9458], ["O", 0.7548, 0.2732, 0.3858], ["Ga", 0.5863, 0.99, 0.4446], ["Ga", 0.0277, 0.8098, 0.1932], ["O", 0.3044, 0.4146, 0.7647], ["O", 0.9461, 0.1997, 0.8213], ["Ga", 0.9208, 0.7231, 0.9497], ["O", 0.5514, 0.6726, 0.975], ["O", 0.1538, 0.8182, 0.2754], ["O", 0.9188, 0.8098, 0.3204], ["O", 0.8293, 0.7377, 0.5675], ["O", 0.354, 0.4806, 0.3128], ["Ga", 0.0904, 0.4691, 0.5679], ["Ga", 0.9211, 0.0992, 0.6955], ["O", 0.6278, 0.428, 0.2703], ["O", 0.0582, 0.2888, 0.3866], ["O", 0.703, 0.2178, 0.129], ["Ga", 0.4315, 0.0339, 0.8861], ["O", 0.508, 0.1189, 0.3912], ["O", 0.9159, 0.1933, 0.0818], ["Ga", 0.1803, 0.1573, 0.8727], ["Ga", 0.418, 0.2601, 0.0137], ["Si", 0.702, 0.0721, 0.8142], ["O", 0.9428, 0.6545, 0.7878], ["O", 0.4654, 0.2764, 0.1707], ["O", 0.0933, 0.0378, 0.9348], ["O", 0.3693, 0.1702, 0.6005], ["O", 0.8007, 0.6017, 0.3817], ["O", 0.5482, 0.6358, 0.3943]]}, "run_times": ["r²SCAN and HSE06 on the channel in our DFT code, 2 runs (3 to 12 atoms): 8 to 30 s each on 16 vCPUs (AMD EPYC, Intel Xeon).", "melt, quench and vibrations of the glass with PET-MAD, 6 runs (125 atoms): 2,671 to 3,158 s each on 4 vCPUs (AMD EPYC).", "r²SCAN relaxation of the glass in our DFT code, 6 runs (125 atoms): 157 to 601 s each on 16 vCPUs (AMD EPYC, Intel Xeon).", "levels of the glass in our DFT code, once with HSE06 and twice with dielectric-dependent PBE0, 6 runs (125 atoms): 372 to 672 s each on 16 vCPUs (AMD EPYC).", "melt and quench of the film with PET-MAD, 16 runs (147 atoms): 2,360 to 4,564 s each on 4 vCPUs (AMD EPYC).", "relaxation of the sheet on the film with PET-MAD and D3, 16 runs (183 atoms): 611 to 953 s each on 4 vCPUs (AMD EPYC).", "r²SCAN+rVV10 relaxation of the stack in our DFT code, 16 runs (183 atoms): 59 to 314 s each on 16 vCPUs (AMD EPYC)."]}